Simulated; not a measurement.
{"material": "Mo(110) on AlN(10−10) (wurtzite structure)", "family": "metal films on covalent crystals", "design": {"metal": "Mo(110)", "substrate": "AlN(10-10)"}, "interface": "Mo(110) on AlN(10−10) (wurtzite structure)", "metal_structure": "bcc", "model": "A clean film on a clean face, at 0 K. It is strained to a common cell with at least six of its atoms to a layer, and never to a smaller one or a multiple of that, even where the two lattices match, so it usually meets the face at many different sites. The work of adhesion is the work to part them, or twice the metal's surface energy if that is less. The contact angle follows from it by the Young–Dupré equation.", "method": "r²SCAN+rVV10 with PAW at 450 eV, in the DFT code. The learned potential PET-MAD searched for the face's reconstruction and the film's placing, and DFT relaxed the lowest that it found, with the ceramic's lower half held and the film's outer layers rigid. There is no dipole correction. Each material's crystal and surface energy, and an insulator's band edges, were calculated once beforehand, and aren't among this design's timed runs.", "check_against_measurements": {"summary": "This method failed its check. The work of adhesion was compared with published wetting, mostly read at second hand. Nearly all is of liquid drops, whose works were divided by 0.78, the median ratio of the liquids' measured tensions to the calculated surface energies. On 27 pairs, changes were 0.65 J/m² off, where 0.45 was allowed and predicting none gives 0.61, and the values were 0.7 J/m² too high on average, perhaps because the measured faces were oxidised. Changes of metal on one crystal were 0.44 off, against 0.70, and changes of crystal 0.92, against 0.36. The angle was not scored, and the height and the barrier are unchecked. Only six of the listed crystals were compared, and no film of Sb, Bi or a compound.", "properties": {}}, "work_of_adhesion_J_per_m2": 3.05, "work_to_part_J_per_m2": 3.05, "work_to_part_before_sides_relax_J_per_m2": 3.85, "work_to_part_by_PET_MAD_J_per_m2": 2.59, "given_back_as_sides_relax_J_per_m2": {"film": 0.25, "ceramic": 0.56}, "contact_angle_degrees": 95, "metal_surface_energy_J_per_m2": 3.37, "ceramic_surface_energy_mean_of_both_faces_J_per_m2": 2.61, "first_layer_above_highest_ceramic_atom_angstrom": 2.11, "first_layer_to_nearest_ceramic_atom": {"Mo–Al": {"least_angstrom": 2.64, "mean_angstrom": 2.82, "film_atoms": 9, "film_atoms_near_the_least": 7, "near_means_within_angstrom": 0.35}, "Mo–N": {"least_angstrom": 2.09, "mean_angstrom": 2.69, "film_atoms": 9, "film_atoms_near_the_least": 4, "near_means_within_angstrom": 0.35}}, "in_the_top_angstrom_of_a_cell_of_the_bare_face": "2 N and 2 Al", "area_angstrom2": 61.7, "film_principal_strains": [0.0335, -0.0503], "angle_as_laid_between_film_shortest_in_plane_bond_and_face_shortest_repeat_degrees": 11.3, "k_mesh": [5, 2, 1], "electron_barrier_with_HSE06_edges_eV": 2.75, "ceramic_HSE06_gap_on_its_mesh_eV": 5.63, "barrier_range_over_the_middle_atoms_eV": 0.46, "barrier_definition": "The bulk's HSE06 conduction edge, lined up on the electrostatic potential at the slab's middle atoms, less the slab's r²SCAN+rVV10 Fermi level. The range is the span of those atoms' line-ups. That span is between single sites of a thin, relaxed slab, and isn't the mean's error. In 173 test designs the innermost atoms alone moved the mean by at most about 0.25 eV.", "bulk_HSE06_and_r2SCAN_edges_seconds_on_16_CPUs": 20, "structure_relaxed_by_PET_MAD": {"cell_angstrom": [[0.0, 4.973, 0.0], [-12.412, 0.0, 0.0], [0.0, 0.0, 28.828]], "elements": ["Al", "Al", "Al", "Al", "N", "N", "N", "N", "Al", "Al", "Al", "Al", "N", "N", "N", "N", "Al", "Al", "Al", "Al", "N", "N", "N", "N", "Al", "Al", "Al", "Al", "N", "N", "N", "N", "Al", "Al", "Al", "Al", "N", "N", "N", "N", "Al", "Al", "Al", "Al", "N", "N", "N", "N", "Al", "Al", "Al", "Al", "N", "N", "N", "N", "Al", "Al", "Al", "Al", "N", "N", "N", "N", "Mo", "Mo", "Mo", "Mo", "Mo", "Mo", "Mo", "Mo", "Mo", "Mo", "Mo", "Mo", "Mo", "Mo", "Mo", "Mo", "Mo", "Mo", "Mo", "Mo", "Mo", "Mo", "Mo", "Mo", "Mo", "Mo", "Mo", "Mo", "Mo", "Mo", "Mo", "Mo", "Mo", "Mo", "Mo", "Mo"], "positions_angstrom": [[-9.308, 0.126, 5.695], [-6.206, 0.126, 5.695], [-3.103, 0.126, 5.695], [-12.412, 0.126, 5.695], [-9.309, 1.876, 5.5], [-6.206, 1.876, 5.5], [-3.103, 1.876, 5.5], [0.0, 1.876, 5.5], [-7.757, 2.459, 6.265], [-4.654, 2.459, 6.265], [-1.551, 2.459, 6.265], [-10.86, 2.459, 6.265], [-7.757, 4.358, 6.333], [-4.654, 4.358, 6.333], [-1.551, 4.358, 6.333], [-10.86, 4.358, 6.333], [-7.757, 0.015, 8.169], [-4.654, 0.015, 8.169], [-1.551, 0.015, 8.169], [-10.86, 0.015, 8.169], [-7.757, 1.901, 8.143], [-4.654, 1.901, 8.143], [-1.552, 1.901, 8.143], [-10.86, 1.901, 8.143], [-9.309, 2.483, 9.022], [-6.206, 2.483, 9.022], [-3.103, 2.483, 9.022], [0.0, 2.483, 9.022], [-9.309, 4.38, 9.022], [-6.206, 4.38, 9.022], [-3.103, 4.38, 9.022], [0.0, 4.38, 9.022], [-9.32, 4.979, 10.82], [-6.196, 4.981, 10.821], [-3.093, 4.973, 10.833], [-0.007, 4.972, 10.835], [-9.315, 1.902, 10.824], [-6.202, 1.902, 10.822], [-3.098, 1.896, 10.826], [-0.004, 1.896, 10.83], [-7.759, 2.507, 11.673], [-4.651, 2.495, 11.685], [-1.552, 2.481, 11.706], [-10.864, 2.492, 11.698], [-7.757, 4.396, 11.702], [-4.64, 4.388, 11.745], [-1.552, 4.378, 11.776], [-10.87, 4.387, 11.744], [-7.765, 4.998, 13.484], [-4.634, 4.962, 13.549], [-1.552, 4.94, 13.591], [-10.873, 4.972, 13.548], [-7.765, 1.905, 13.474], [-4.67, 1.887, 13.483], [-1.563, 1.866, 13.513], [-10.868, 1.883, 13.508], [-9.306, 2.489, 14.352], [-6.23, 2.499, 14.358], [-3.143, 2.421, 14.388], [-12.421, 2.477, 14.386], [-9.294, 4.364, 14.344], [-6.219, 4.395, 14.343], [-3.094, 4.337, 14.54], [0.01, 4.381, 14.505], [-9.144, 4.326, 16.413], [-7.732, 2.018, 16.733], [-6.316, 4.756, 16.372], [-11.851, 3.817, 16.622], [-10.502, 1.611, 16.729], [-14.62, 3.212, 16.715], [-13.244, 5.981, 16.654], [-17.382, 2.5, 16.817], [-16.007, 5.334, 16.575], [-8.388, 5.648, 18.824], [-7.067, 3.464, 18.816], [-5.64, 1.23, 18.86], [-11.151, 5.114, 18.838], [-9.807, 2.91, 18.834], [-13.927, 4.577, 18.843], [-12.56, 2.36, 18.846], [-16.702, 4.026, 18.845], [-15.282, 1.804, 18.858], [-9.103, 4.284, 21.106], [-7.724, 2.074, 21.106], [-6.345, 4.837, 21.106], [-11.861, 3.732, 21.106], [-10.482, 1.522, 21.106], [-14.62, 3.179, 21.106], [-13.24, 5.942, 21.106], [-17.378, 2.627, 21.106], [-15.999, 5.389, 21.106], [-8.414, 5.666, 23.328], [-7.034, 3.455, 23.328], [-5.655, 1.245, 23.328], [-11.172, 5.113, 23.328], [-9.793, 2.903, 23.328], [-13.93, 4.56, 23.328], [-12.551, 2.35, 23.328], [-16.688, 4.008, 23.328], [-15.309, 1.798, 23.328]]}, "structure_relaxed_by_DFT": {"cell_angstrom": [[0.0, 4.973, 0.0], [-12.412, 0.0, 0.0], [0.0, 0.0, 28.828]], "elements": ["Al", "Al", "Al", "Al", "N", "N", "N", "N", "Al", "Al", "Al", "Al", "N", "N", "N", "N", "Al", "Al", "Al", "Al", "N", "N", "N", "N", "Al", "Al", "Al", "Al", "N", "N", "N", "N", "Al", "Al", "Al", "Al", "N", "N", "N", "N", "Al", "Al", "Al", "Al", "N", "N", "N", "N", "Al", "Al", "Al", "Al", "N", "N", "N", "N", "Al", "Al", "Al", "Al", "N", "N", "N", "N", "Mo", "Mo", "Mo", "Mo", "Mo", "Mo", "Mo", "Mo", "Mo", "Mo", "Mo", "Mo", "Mo", "Mo", "Mo", "Mo", "Mo", "Mo", "Mo", "Mo", "Mo", "Mo", "Mo", "Mo", "Mo", "Mo", "Mo", "Mo", "Mo", "Mo", "Mo", "Mo", "Mo", "Mo", "Mo", "Mo"], "positions_angstrom": [[-9.308, 0.126, 5.695], [-6.206, 0.126, 5.695], [-3.103, 0.126, 5.695], [-12.412, 0.126, 5.695], [-9.309, 1.876, 5.5], [-6.206, 1.876, 5.5], [-3.103, 1.876, 5.5], [0.0, 1.876, 5.5], [-7.757, 2.459, 6.265], [-4.654, 2.459, 6.265], [-1.551, 2.459, 6.265], [-10.86, 2.459, 6.265], [-7.757, 4.358, 6.333], [-4.654, 4.358, 6.333], [-1.551, 4.358, 6.333], [-10.86, 4.358, 6.333], [-7.757, 0.015, 8.169], [-4.654, 0.015, 8.169], [-1.551, 0.015, 8.169], [-10.86, 0.015, 8.169], [-7.757, 1.901, 8.143], [-4.654, 1.901, 8.143], [-1.552, 1.901, 8.143], [-10.86, 1.901, 8.143], [-9.309, 2.483, 9.022], [-6.206, 2.483, 9.022], [-3.103, 2.483, 9.022], [0.0, 2.483, 9.022], [-9.309, 4.38, 9.022], [-6.206, 4.38, 9.022], [-3.103, 4.38, 9.022], [0.0, 4.38, 9.022], [-9.319, 4.976, 10.826], [-6.197, 4.98, 10.825], [-3.093, 4.971, 10.834], [-0.006, 4.968, 10.838], [-9.318, 1.9, 10.82], [-6.205, 1.902, 10.815], [-3.1, 1.894, 10.818], [-0.005, 1.892, 10.824], [-7.761, 2.502, 11.681], [-4.653, 2.49, 11.689], [-1.554, 2.475, 11.711], [-10.867, 2.484, 11.708], [-7.756, 4.392, 11.696], [-4.641, 4.385, 11.731], [-1.551, 4.372, 11.758], [-10.869, 4.379, 11.735], [-7.763, 4.994, 13.49], [-4.634, 4.962, 13.546], [-1.549, 4.938, 13.589], [-10.871, 4.961, 13.554], [-7.769, 1.897, 13.458], [-4.672, 1.884, 13.463], [-1.572, 1.86, 13.494], [-10.878, 1.87, 13.498], [-9.31, 2.478, 14.362], [-6.234, 2.492, 14.365], [-3.149, 2.418, 14.4], [-12.435, 2.458, 14.404], [-9.291, 4.359, 14.34], [-6.216, 4.395, 14.338], [-3.091, 4.352, 14.526], [0.01, 4.366, 14.486], [-9.115, 4.32, 16.436], [-7.73, 2.021, 16.734], [-6.331, 4.766, 16.39], [-11.825, 3.816, 16.629], [-10.494, 1.584, 16.728], [-14.586, 3.225, 16.722], [-13.254, 5.965, 16.677], [-17.383, 2.526, 16.802], [-16.029, 5.337, 16.58], [-8.39, 5.652, 18.837], [-7.057, 3.464, 18.829], [-5.632, 1.242, 18.86], [-11.158, 5.111, 18.849], [-9.803, 2.906, 18.844], [-13.925, 4.577, 18.86], [-12.56, 2.361, 18.86], [-16.692, 4.033, 18.848], [-15.286, 1.81, 18.867], [-9.097, 4.292, 21.092], [-7.718, 2.082, 21.092], [-6.339, 4.844, 21.092], [-11.855, 3.739, 21.092], [-10.476, 1.529, 21.092], [-14.614, 3.187, 21.092], [-13.234, 5.949, 21.092], [-17.372, 2.634, 21.092], [-15.993, 5.397, 21.092], [-8.408, 5.673, 23.314], [-7.028, 3.463, 23.314], [-5.649, 1.253, 23.314], [-11.166, 5.12, 23.314], [-9.787, 2.91, 23.314], [-13.924, 4.568, 23.314], [-12.545, 2.358, 23.314], [-16.682, 4.015, 23.314], [-15.303, 1.805, 23.314]]}, "run_times": ["search of a film's placings with PET-MAD (100 atoms): 34 s on 16 vCPUs (AMD EPYC).", "r²SCAN+rVV10 relaxation of a slab, 5 runs (36 to 100 atoms): 52 to 187 s each on 16 vCPUs (AMD EPYC, Intel Xeon).", "r²SCAN+rVV10 levels of a slab (100 atoms): 58 s on 16 vCPUs (Intel Xeon)."]}